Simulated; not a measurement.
{"formula": "MgNi2F6", "space_group": "P-31m", "property": "lattice thermal conductivity", "of": {"temperature_K": 600}, "method": {"name": "the phonons' Boltzmann equation with three-phonon, four-phonon and isotope scattering but none by spins, and wave-like tunnelling between branches, on forces from r²SCAN+U", "program": "The DFT code, phono3py 4.13 and FourPhonon 1.3, with our own scripts for the force constants", "known_error": "In our test of r²SCAN near 300 K on 44 crystals that are bonded in three dimensions, it lay typically 13% above single crystals' measured values and 50% above polycrystals', and one in ten was off by a factor of 2. None of those was a metal or a magnet, or held hydrogen."}, "notes": ["The crystal is taken as perfectly ordered, and any mixing of its elements on one kind of site, as in a solid solution, would usually lower the conductivity, and greatly if their masses differ widely.", "The conductivity is a mean over directions, for the perfect lattice as it is at 0 K, whether or not that survives to this temperature.", "The force constants were fitted to the forces in 52 randomly displaced supercells, with Born charges found by perturbation theory with PBEsol+U, on the crystal as relaxed in that, with a U of 6.2 eV on Ni.", "The forces are those of the antiferromagnetic state that was calculated, at 0 K. Heat that the spins carry is left out, and so is their scattering of phonons. That scattering would lower the lattice's part, above all where the spins are disordered. In our test at 300 K, MnF₂, MnO and MnTe, and NiO and Fe₂O₃ with a U, came out at 0.7 to 1.4 times their measured conductivities, but Cr₂O₃ at 3.4 times.", "The strongest bonds set the cubic forces' share, which says little of a loosely held atom.", "The carriers' medians are weighted by the heat that each mode carries, and that of the free path needn't be the product of the other two. These medians follow whichever modes still carry the heat, so more scattering can raise them.", "Branches are counted from the lowest at each wavevector.", "The phonons' mesh has 1,331 wavevectors, and a listed mode's share of the heat is that of all its equivalent wavevectors together. The modes nearest Γ also stand for the longer waves that the mesh misses, so their shares, and those of the lowest frequencies, depend on the mesh.", "Tunnelling between branches is in the conductivity, and is left out of the shares of the heat and of the medians.", "The heat capacity and the diffusivity too are the vibrations' alone.", "Wavevectors q are in the reciprocal axes of the conventional cell.", "The remaining notes are on the crystal's structure and ground state.", "In our tests on five chlorides and bromides, the gap in r²SCAN with a U was up to 1.5 eV too narrow. We have tested no fluoride, whose gap may be several eV too narrow.", "r²SCAN+U can choose the wrong magnetic order, or give one to a crystal that really has none."], "caution": "The crystal's structure or ground state is in some doubt; see the notes after the results.", "values": {"conductivity_W_per_m_K": 5.2, "conductivity_by_axis_W_per_m_K": {"a": 5.5, "b": 5.5, "c": 4.5}, "isotopically_pure_conductivity_W_per_m_K": 5.2, "conductivity_in_100_nm_grains_W_per_m_K": 4.4, "conductivity_by_axis_within_one_100_nm_grain_W_per_m_K": {"a": 4.7, "b": 4.7, "c": 3.8}, "frequency_below_which_heat_is_carried_in_100_nm_grains_cm-1": {"50%": 114, "90%": 298}, "percent_of_heat_by_the_lowest_three_branches_in_100_nm_grains": 59, "lattice_thermal_diffusivity_mm2_per_s": 1.4, "isochoric_heat_capacity_MJ_per_m3_K": 3.63, "heat_carriers": {"median_free_path_nm": 9.0, "median_speed_km_per_s": 2.9, "median_lifetime_ps": 2.7, "percent_of_heat_capacity_that_carries_half_the_heat": 2.0}, "frequency_below_which_heat_is_carried_cm-1": {"50%": 97, "90%": 269}, "percent_of_heat_by_frequency_cm-1": {"0 to 50": 23, "50 to 100": 29, "100 to 150": 17, "150 to 200": 10, "200 to 250": 9, "250 to 300": 4, "300 to 350": 4, "over 350": 4}, "percent_of_heat_by_branch": {"1": 28, "2": 15, "3": 23, "4": 5, "5": 3, "6": 4, "7 to 27": 22}, "modes_that_carry_the_most_heat": [{"branch": 3, "at": "q = (1/11, 0, 0)", "equivalent_wavevectors": 6, "frequency_cm-1": 45, "speed_km_per_s": 6.3, "lifetime_ps": 15, "percent_of_heat": 4.5}, {"branch": 1, "at": "q = (1/11, 0, 1/11)", "equivalent_wavevectors": 12, "frequency_cm-1": 27, "speed_km_per_s": 2.9, "lifetime_ps": 42, "percent_of_heat": 4.4}, {"branch": 1, "at": "q = (1/11, 0, 0)", "equivalent_wavevectors": 6, "frequency_cm-1": 23, "speed_km_per_s": 3.3, "lifetime_ps": 38, "percent_of_heat": 3.1}, {"branch": 3, "at": "q = (1/11, 0, 1/11)", "equivalent_wavevectors": 12, "frequency_cm-1": 63, "speed_km_per_s": 6.1, "lifetime_ps": 5.5, "percent_of_heat": 2.7}, {"branch": 3, "at": "q = (0, 0, 1/11)", "equivalent_wavevectors": 2, "frequency_cm-1": 37, "speed_km_per_s": 5.3, "lifetime_ps": 26, "percent_of_heat": 1.9}, {"branch": 2, "at": "q = (1/11, 0, 1/11)", "equivalent_wavevectors": 12, "frequency_cm-1": 35, "speed_km_per_s": 3.7, "lifetime_ps": 9.4, "percent_of_heat": 1.7}, {"branch": 2, "at": "q = (1/11, 0, 0)", "equivalent_wavevectors": 6, "frequency_cm-1": 27, "speed_km_per_s": 3.9, "lifetime_ps": 13, "percent_of_heat": 1.4}, {"branch": 1, "at": "q = (1/11, 0, 2/11)", "equivalent_wavevectors": 12, "frequency_cm-1": 47, "speed_km_per_s": 3.5, "lifetime_ps": 9.1, "percent_of_heat": 1.1}], "heat_capacity_weighted_anharmonic_linewidth_percent_of_frequency": 3.1, "cubic_forces_at_classical_thermal_displacements_percent_of_harmonic": 27, "four_phonon_percent_of_heat_carrying_phonons_scattering": 12, "tunnelling_percent_of_conductivity": 11}, "structure": {"cell": {"a": 5.041, "c": 4.436}, "sites": [["Mg", "1a", 0, 0, 0], ["Ni", "2d", "1/3", "2/3", 0.5], ["F", "6k", 0.3305, 0, 0.2554]], "relaxed_in": "r²SCAN+U (U = 2.4 eV on Ni)", "starting_structure": "a calculated one from the Alexandria database"}, "ground_state": {"method": "r²SCAN+U", "program": "dft", "energy_above_hull_meV_per_atom": 28, "magnetic_order": "antiferromagnetic", "kind_of_order_is_decided_in_this_method": false}, "notes_on_the_results": {"notes": ["The conductivity would be 14% higher without four-phonon scattering, and unchanged in the relaxation-time approximation.", "Our own correction for the longest sound waves, which phono3py's mesh samples poorly, gives 8% of the conductivity.", "The grains' walls are taken to scatter every phonon. The conductivity in grains includes 0.56 W/(m K) of tunnelling, which was calculated again with the walls' scattering added to the modes' widths. The values by axis within one grain include tunnelling.", "Tunnelling isn't calculated again for the mean values without four-phonon scattering and with one isotope of each element, but is held at 0.55 W/(m K).", "By the fitted force constants, the lowest optical mode at Γ is 144 cm⁻¹, with 78% of its kinetic energy on Ni and 22% on F; and the lowest mode of the waves that double the cell, at L, is 98 cm⁻¹, with 59% of its kinetic energy on Ni and 32% on F. A mode can be low because its atoms are heavy, so these shares needn't show which atom is held most loosely.", "A separate calculation of its harmonic spectrum, by frozen waves, found no imaginary mode at its own wavevectors.", "The remaining notes are on the crystal's structure and ground state.", "The magnetic order is undecided, since the lowest states are too close to rank with confidence.", "The gap depends on the order: in r²SCAN+U and on the same k-points, another state, with a net moment of 4.0 μB per formula unit, has a gap that is 0.15 eV narrower."]}, "run_times": {"this_property": ["Drawing of randomly displaced supercells: 3 s on 4 vCPUs (AMD EPYC).", "r²SCAN+U single point, 56 runs (spin-polarised): from 11 s (54 atoms, 6 k-points) to 44 s (90 atoms, 2×2×2 k-mesh) on 16 vCPUs (AMD EPYC), summing to 23 min.", "PBEsol+U single point, 2 runs (18 atoms, spin-polarised): 8 s (48 k-points) and 21 s (320 k-points) on 4 vCPUs (AMD EPYC).", "PBEsol+U relaxation (18 atoms, 48 k-points, spin-polarised, 5 steps): 15 s on 4 vCPUs (AMD EPYC).", "PBEsol+U single point with band energies, 3 runs (18 atoms, 320 k-points, spin-polarised): from 10 s (bands at 25 k-points) to 15 s (bands at 42 k-points) on 16 vCPUs (AMD EPYC), summing to 36 s.", "PBEsol+U DFPT permittivity and Born charges with their ground state (18 atoms, 48 k-points, further k-points of its own for the field's response, spin-polarised): 20 s on 16 vCPUs (AMD EPYC).", "phono3py and FourPhonon, phonon Boltzmann transport with three-phonon scattering and randomly sampled four-phonon processes, after a fit of force constants to given forces (9 atoms, 1,331 three-phonon q-points): 5.8 min on 16 vCPUs (Intel Xeon).", "Together these used 7.9 vCPU-hours."]}}